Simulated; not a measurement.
{"formula": "Er6MnBi2", "space_group": "P-62m", "property": "orbital make-up of the electronic states", "method": {"name": "r²SCAN+rVV10, with Löwdin's projections of the states", "program": "our DFT code", "known_error": "In our tests on 61 crystals, our DFT code and VASP agreed within 0.05 eV on a centre and 1 point on a share nine times in ten, but another choice of orbitals often changes a share by 10 to 60% of itself, and typically moves a centre by 0.1 eV, or by 0.3 for an early metal's d and 0.7 for a metal's p."}, "notes": ["Our DFT code projects the states on free atoms' orbitals, made orthogonal by Löwdin's method, and our own script averages over energy, so counts and shares are approximate.", "A shell's centre is the mean energy of the middle 80% of its filled states, over all its element's atoms, and its marks are the means around their 10% and 90% points. Its count includes its share of the bonds, so a formally empty shell has one too.", "Energies are from the Fermi level, and states are counted down to −12 eV, or −17 for Er 5d, Bi 6s and Bi 6p. A shell may have gaps between its marks, so its centre is a mean and needn't be a level. Weight in a distant band can pull a mark far out, and the centre too.", "Densities of states are of both spins, and are converged to about 5%, except beside narrow peaks and in dips. Those at the Fermi level are averaged over about 0.1 eV, so beside a steep edge they take in its tail.", "The rest of the states lies in shells that aren't named, such as most elements' outer s, or in no orbital, as between the atoms. Most metals' empty p shells aren't projected on, so their neighbours' counts and shares take in part of that weight.", "The d shell of Er is wide enough to take in part of the neighbours' states, so its weight in the filled states and at the Fermi level can be too high.", "These states are calculated without spin–orbit coupling, which would split Bi 6p.", "The remaining notes are on the crystal's structure and ground state.", "Er is calculated as trivalent, with its 4f electrons held in the core, so their moment and levels are left out. Its PAW file is pslibrary's, regenerated with an added f projector that was set by agreement with VASP.", "The ground state's values with spin–orbit coupling are our DFT code's without it, plus the changes that VASP finds in r²SCAN, since our DFT code can't add it with our PAW files that hold 4f electrons in the core.", "r²SCAN+rVV10 can give a metal moments that are too large, or that the real one lacks, and can choose the wrong order."], "values": {"filled_shells": {"Er 5d": {"electrons_per_atom": 2.1, "centre_eV": -1.84, "lower_mark_eV": -4.9, "upper_mark_eV": -0.5}, "Mn 3d": {"electrons_per_atom": 5.5, "centre_eV": -2.99, "lower_mark_eV": -3.4, "upper_mark_eV": -1.1}, "Bi 6s": {"electrons_per_atom": 1.6, "centre_eV": -11.67, "lower_mark_eV": -12.0, "upper_mark_eV": -10.5}, "Bi 6p": {"electrons_per_atom": 3.8, "centre_eV": -3.29, "lower_mark_eV": -4.7, "upper_mark_eV": -1.6}}, "states_at_the_fermi_level_per_eV_per_atom": 0.38, "mean_states_per_eV_per_atom_in_ranges_from_the_fermi_level": {"−1.5 to 0 eV": 0.72, "−0.3 to 0 eV": 0.28, "0 to 0.3 eV": 0.72, "0 to 1.5 eV": 0.95}, "shares_at_the_fermi_level_percent": {"Er 5d": 81, "Mn 3d": 4, "Bi 6p": 3, "the rest": 13}, "states_at_the_fermi_level_per_eV_per_atom_of_its_element": {"Er 5d": 0.46, "Mn 3d": 0.12, "Bi 6s": 0.004, "Bi 6p": 0.052}}, "structure": {"cell": {"a": 8.113, "c": 4.307}, "sites": [["Er", "3f", 0.3975, 0, 0], ["Er", "3g", 0.7635, 0, 0.5], ["Mn", "1a", 0, 0, 0], ["Bi", "2d", "1/3", "2/3", 0.5]], "relaxed_in": "r²SCAN+rVV10", "starting_structure": "a calculated one from the Materials Project"}, "ground_state": {"method": "r²SCAN+rVV10", "program": "our DFT code", "energy_above_hull_meV_per_atom": 0, "magnetic_order_without_4f_moments": "ferrimagnetic"}, "notes_on_the_results": {"notes": ["Within 1.5 eV of the Fermi level the density of states, per eV and atom and averaged over about 0.1 eV, is highest (1.18) at +1.00 eV. Within 1.5 eV of the Fermi level it is lowest (0.25) at −0.25 eV."]}, "run_times": {"this_property": ["Our DFT code, r²SCAN+rVV10 single point with density of states (9 atoms, 200 k-points, 1,500-point k-mesh for the density of states, spin-polarised): 1.9 min on 16 vCPUs (AMD EPYC)."]}}